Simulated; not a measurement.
{"formula": "GdMn2O5", "space_group": "Pbam", "property": "electronic permittivity and Born charges", "method": {"name": "HSE06 perturbation theory, with the ions held, on the structure from r²SCAN+U (U = 1.7 eV on Mn), in its magnetic order and averaged over that order's domains", "program": "dft", "known_error": "In our tests of HSE06 on 15 magnetic insulators, beside four in which it gave no value or didn't finish, the electronic permittivity was typically 6% from the measured one, and no crystal's mean error was much over 10%, except in two compounds of Eu, whose values were 20 and 51% too high."}, "notes": ["The indices and the reflectance, at normal incidence, hold well below the gap and above the vibrations, and the polarisability is by Clausius and Mossotti's relation. A single permittivity is a mean over directions, and the single index and the reflectance follow from the mean electronic permittivity. The principal indices are listed lowest first, and the birefringence is their spread.", "Tensors have x along a and y in the plane of a and b, and a Born tensor is that of the atom at its site's listed position, with a row for each direction of the field. An element's sites are numbered in the structure's order.", "The structure's stability wasn't tested in HSE06.", "The remaining notes are on the crystal's structure and ground state.", "In our tests on oxides, the gap in r²SCAN with a U missed measured ones by 0.5 eV on average, and was about as often too wide as too narrow.", "r²SCAN+U can choose the wrong magnetic order, or give one to a crystal that really has none."], "structure": {"cell": {"a": 7.352, "b": 8.552, "c": 5.701}, "sites": [["Gd", "4g", 0.1388, 0.3281, 0], ["Mn", "4e", 0, 0, 0.2558], ["Mn", "4h", 0.0881, 0.6501, 0.5], ["O", "4f", 0, 0.5, 0.2741], ["O", "4g", 0.1605, 0.0542, 0], ["O", "4h", 0.1513, 0.0657, 0.5], ["O", "8i", 0.1029, 0.7943, 0.2454]], "relaxed_in": "r²SCAN+U (U = 1.7 eV on Mn)", "starting_structure": "a measured one from the Crystallography Open Database"}, "values": {"electronic_permittivity": 5.34, "refractive_index": 2.31, "principal_refractive_indices": [2.121, 2.38, 2.421], "birefringence": 0.3, "reflectance_below_the_gap": 0.157, "electronic_polarisability_Å3_per_formula_unit": 12.7, "electronic_permittivity_tensor": [[4.5, 0, 0], [0, 5.66, 0], [0, 0, 5.86]], "born_charges_e": [{"site": "Gd", "mean": 4.08, "tensor": [[4.33, 0.58, 0], [0.32, 3.95, 0], [0, 0, 3.98]]}, {"site": "Mn1", "mean": 4.15, "tensor": [[2.46, -0.45, 0], [-0.63, 4.16, 0], [0, 0, 5.84]]}, {"site": "Mn2", "mean": 3.29, "tensor": [[2.45, 0.1, 0], [0.38, 4.17, 0], [0, 0, 3.24]]}, {"site": "O1", "mean": -2.38, "tensor": [[-1.61, -0.07, 0], [-0.16, -2.89, 0], [0, 0, -2.64]]}, {"site": "O2", "mean": -2.44, "tensor": [[-1.84, -0.15, 0], [-0.05, -2.13, 0], [0, 0, -3.36]]}, {"site": "O3", "mean": -2.15, "tensor": [[-2.21, -0.65, 0], [-0.7, -1.21, 0], [0, 0, -3.03]]}, {"site": "O4", "mean": -2.28, "tensor": [[-1.79, 0.35, 0.1], [0.38, -3.03, 0.63], [0.25, 0.48, -2.01]]}]}, "ground_state": {"method": "r²SCAN+U", "program": "dft", "energy_above_hull_meV_per_atom": 0, "magnetic_order": "antiferromagnetic"}, "run_times": {"this_property": ["HSE06 single point (64 atoms, 9 k-points, spin-polarised): 26 min on 16 vCPUs (Intel Xeon).", "HSE06 DFPT permittivity and Born charges with their ground state (64 atoms, 9 k-points, further k-points of its own for the field's response, spin-polarised): 35 min on 32 vCPUs (Intel Xeon).", "Together these used 25 vCPU-hours."]}}